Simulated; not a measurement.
{"formula": "LaRh2SnP", "space_group": "P4/nmm", "property": "orbital make-up of the electronic states", "method": {"name": "r²SCAN, with Löwdin's projections of the states", "program": "our DFT code", "known_error": "In our tests on 61 crystals, our DFT code and VASP agreed within 0.05 eV on a centre and 1 point on a share nine times in ten, but another choice of orbitals often changes a share by 10 to 60% of itself, and typically moves a centre by 0.1 eV, or by 0.3 for an early metal's d and 0.7 for a metal's p."}, "notes": ["Our DFT code projects the states on free atoms' orbitals, made orthogonal by Löwdin's method, and our own script averages over energy, so counts and shares are approximate.", "A shell's centre is the mean energy of the middle 80% of its filled states, over all its element's atoms, and its marks are the means around their 10% and 90% points. Its count includes its share of the bonds, so a formally empty shell has one too.", "Energies are from the Fermi level, and states are counted down to −12 eV, or −17 for La 5d, Sn 5s, Sn 5p and P 3p. A shell may have gaps between its marks, so its centre is a mean and needn't be a level. Weight in a distant band can pull a mark far out, and the centre too.", "Densities of states are of both spins, and are converged to about 5%, except beside narrow peaks and in dips. Those at the Fermi level are averaged over about 0.1 eV, so beside a steep edge they take in its tail.", "The rest of the states lies in shells that aren't named, such as most elements' outer s, or in no orbital, as between the atoms. Most metals' empty p shells aren't projected on, so their neighbours' counts and shares take in part of that weight.", "The d shell of La is wide enough to take in part of the neighbours' states, so its weight in the filled states and at the Fermi level can be too high.", "The f shell of La is empty in the free atom, so its count is mixed in from other states, and its weight in the filled states and at the Fermi level depends much on the projection.", "These states are calculated without spin–orbit coupling, which would split Sn 5p."], "structure": {"origin_choice": 2, "cell": {"a": 4.182, "c": 10.822}, "sites": [["La", "2c", 0.25, 0.25, 0.2325], ["Rh", "2a", 0.75, 0.25, 0], ["Rh", "2c", 0.25, 0.25, 0.6661], ["Sn", "2b", 0.75, 0.25, 0.5], ["P", "2c", 0.25, 0.25, 0.8783]], "relaxed_in": "r²SCAN", "starting_structure": "a calculated one from the Open Quantum Materials Database"}, "values": {"filled_shells": {"La 5d": {"electrons_per_atom": 2.1, "centre_eV": -2.78, "lower_mark_eV": null, "upper_mark_eV": -0.4}, "La 4f": {"electrons_per_atom": 0.2, "centre_eV": -2.06, "lower_mark_eV": -5.1, "upper_mark_eV": -0.4}, "Rh 4d": {"electrons_per_atom": 8.4, "centre_eV": -2.87, "lower_mark_eV": -5.3, "upper_mark_eV": -1.2}, "Sn 5s": {"electrons_per_atom": 1.3, "centre_eV": -8.05, "lower_mark_eV": -10.6, "upper_mark_eV": -2.8}, "Sn 5p": {"electrons_per_atom": 2.7, "centre_eV": -3.64, "lower_mark_eV": null, "upper_mark_eV": -0.6}, "P 3p": {"electrons_per_atom": 3.5, "centre_eV": -4.65, "lower_mark_eV": -6.0, "upper_mark_eV": -1.2}}, "states_at_the_fermi_level_per_eV_per_atom": 0.55, "mean_states_per_eV_per_atom_in_ranges_from_the_fermi_level": {"−1.5 to 0 eV": 0.56, "−0.3 to 0 eV": 0.46, "0 to 0.3 eV": 0.77, "0 to 1.5 eV": 0.45}, "shares_at_the_fermi_level_percent": {"Rh 4d": 45, "La 5d": 21, "P 3p": 15, "Sn 5p": 10, "La 4f": 3, "Sn 5s": 1, "the rest": 6}, "states_at_the_fermi_level_per_eV_per_atom_of_its_element": {"La 5d": 0.58, "La 4f": 0.069, "Rh 4d": 0.62, "Sn 5s": 0.039, "Sn 5p": 0.27, "P 3p": 0.41}}, "ground_state": {"method": "r²SCAN", "program": "our DFT code", "energy_above_hull_meV_per_atom": 20, "magnetic_order": "none"}, "notes_on_the_results": {"notes": ["Part of La 5d lies far down, among the s bands, which pull its lower mark down to −8.0 eV, so that isn't given as a value.", "Part of Sn 5p lies far down, among the s bands, which pull its lower mark down to −8.2 eV, so that isn't given as a value.", "Within 1.5 eV of the Fermi level the density of states, per eV and atom and averaged over about 0.1 eV, is highest (0.85) at +0.20 eV. Within 1.5 eV of the Fermi level it is lowest (0.27) at +1.40 eV."]}, "run_times": {"this_property": ["Our DFT code, r²SCAN single point with density of states (10 atoms, 324 k-points, 1,536-point k-mesh for the density of states): 19 s on 16 vCPUs (AMD EPYC)."]}}